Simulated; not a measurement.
{"formula": "Ca8Rh2Sn", "space_group": "C2/m", "property": "relaxed structure and formation energy", "method": {"name": "r²SCAN", "program": "dft", "known_error": "On alloys and other crystals with few anions or none in our tests, it missed measured formation enthalpies by 0.05 eV per atom and volumes by 1.5% on average. Its competing phases and elements may have used any of our builds. Put on one zero, their energies agreed within 0.13 meV per atom in nine of ten, but about one magnetic run in fifty ended in another state."}, "notes": ["A learned potential took the relaxation's first steps, and DFT finished it. No distortion of lower symmetry was looked for, except any that an order of spins or orbitals brings, so the crystal may be unstable against one.", "The values with spin–orbit coupling rest on a further run, with no atom moved. All the others leave it out.", "The hull is built from a list of measured and predicted phases of these elements, in the same method. Most of those were relaxed by a learned potential and then loosely by DFT, which in a few left the potential's cell as it was.", "In our tests the cohesive energies of 22 transition metals missed by 0.4 eV per atom on average, and a compound carries its elements' errors in proportion.", "The states at the Fermi level are averaged over about 0.1 eV.", "A label such as Ca1 counts that element's sites, in the structure's order.", "The formation energy is relative to fcc Ca, fcc Rh and grey Sn.", "Our list of phases has no other structure of this formula, so none was compared.", "r²SCAN puts grey tin, the reference for Sn, about 0.1 eV per atom too far below white tin, the metal (against the real difference in Mehl et al., arXiv:2010.07168). So a metal's formation energy can be about 0.1 eV too high for each Sn atom, as our fit to measured intermetallics also finds, with a wide scatter. That changes its energy above the hull only where elemental Sn is a competing phase."], "values": {"formation_energy_eV_per_atom": -0.36, "energy_above_hull_meV_per_atom": 71, "cohesive_energy_eV_per_atom": 3.16, "band_gap_eV": 0.0, "states_at_fermi_level_per_eV_per_atom": 0.59, "unenhanced_sommerfeld_coefficient_mJ_per_K2_per_mol_of_atoms": 1.39, "density_g_per_cm3": 3.25, "volume_Å3_per_atom": 29.96, "magnetic_order": "none", "formation_energy_with_spin_orbit_eV_per_atom": -0.358, "band_gap_with_spin_orbit_eV": 0.0, "states_at_fermi_level_with_spin_orbit_per_eV_per_atom": 0.59, "dimensions_of_bonding": 3, "is_polar": false, "nearest_neighbours_Å": {"Ca–Rh": 2.93, "Ca–Sn": 3.3}, "neighbours": {"Ca1": "2 Rh at 2.93 Å (141° apart), 1 Sn at 3.30 Å and 8 Ca (2 at 3.56, 4 at 3.59 and 2 at 3.84 Å)", "Ca2": "2 Rh at 3.02 Å (109° apart), 1 Sn at 3.38 Å and 8 Ca at 3.47 to 3.92 Å", "Ca3": "2 Rh at 2.99 and 3.00 Å (110° apart), 8 Ca at 3.42 to 3.92 Å and 2 Sn at 3.71 and 3.73 Å", "Rh": "8 Ca at 2.93 to 3.02 Å [square antiprism]", "Sn": "12 Ca at 3.30 to 3.73 Å [cuboctahedron]"}, "lowest_mixture_of_other_formulas": [{"formula": "Ca3Rh", "space_group": "Pnma", "share_of_atoms": 0.727, "formation_energy_eV_per_atom": -0.305, "structure_is_by_analogy": true}, {"formula": "Ca2Sn", "space_group": "Pnma", "share_of_atoms": 0.273, "formation_energy_eV_per_atom": -0.766, "structure_is_from": "the Materials Project"}], "energy_above_that_mixture_meV_per_atom": 71}, "structure": {"cell": {"a": 9.113, "b": 13.453, "c": 5.526, "beta": 103.36}, "sites": [["Ca", "4g", 0, 0.2454, 0], ["Ca", "4i", 0.3791, 0, 0.2015], ["Ca", "8j", 0.1931, 0.1345, 0.5765], ["Rh", "4h", 0, 0.3178, 0.5], ["Sn", "2a", 0, 0, 0]], "relaxed_in": "r²SCAN", "before_relaxation": {"source": "a calculated one from the Alexandria database", "space_group": "C2/m", "cell": {"a": 9.103, "b": 13.474, "c": 5.583, "beta": 103.77}, "sites": [["Ca", "4g", 0, 0.2451, 0], ["Ca", "4i", 0.3798, 0, 0.2012], ["Ca", "8j", 0.194, 0.1339, 0.5773], ["Rh", "4h", 0, 0.3175, 0.5], ["Sn", "2a", 0, 0, 0]]}}, "notes_on_the_results": {"notes": ["No lower state came from starting with parallel or opposed spins."]}, "run_times": {"relaxation_and_ground_state": ["The learned potential PET-MAD, first guess at the structure, which DFT may not use (11 atoms): 10 s on 4 vCPUs (Intel Xeon).", "r²SCAN single point, 3 runs (11 atoms): from 11 s (120 k-points, light settings) to 18 s (36 k-points, spin-polarised) on 4 vCPUs (AMD EPYC), summing to 42 s.", "r²SCAN single point, 9 runs: from 9 s to 62 s (both of those: 11 atoms, 120 k-points, spin-polarised, light settings) on 16 vCPUs, summing to 4.1 min.", "r²SCAN relaxation (11 atoms, 128 k-points, 4 steps): 14 s on 16 vCPUs (Intel Xeon).", "r²SCAN single point with band energies (11 atoms, 160 k-points, bands at 219 k-points): 20 s on 16 vCPUs (Intel Xeon).", "r²SCAN single point with density of states (11 atoms, 80 k-points, 640-point k-mesh for the density of states): 22 s on 16 vCPUs (Intel Xeon).", "r²SCAN+SOC single point with density of states (11 atoms, 80 k-points, 640-point k-mesh for the density of states): 62 s on 16 vCPUs (Intel Xeon).", "Together these used 1.7 vCPU-hours."]}}